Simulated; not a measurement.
{"formula": "K3Pb2PaO6", "space_group": "P-3m1", "property": "refractive index and optical absorption", "method": {"name": "r²SCAN by independent particles, moved to HSE06's gap, without excitons, local fields, phonons or spin–orbit coupling", "program": "dft", "known_error": "In our tests on 54 crystals with direct gaps over 1.2 eV, it missed the refractive index measured below the gap by 3% on average, while Abbe numbers were about a quarter too high, and absorption near the edge was often only half the measured."}, "notes": ["If p, d or f levels of Pb and Pa form a band edge, spin–orbit coupling mixes them, which can brighten a weak or forbidden transition, though not one that parity forbids. r²SCAN misplaces the f levels of Pa, so the transitions from or to them are unreliable.", "The onsets share the error of HSE06's gap. In our three tests on gaps that end in an empty f level, HSE06 without spin–orbit coupling lay 0 to 1.1 eV above the measured optical gap.", "Coordinates of k are in the reciprocal axes of the conventional cell.", "The remaining notes are on the crystal's structure and ground state.", "Few compounds of Pa have been made, so a missing competing phase is likelier than usual.", "Where empty 5f levels set the gap, that in r²SCAN can be far narrower than a hybrid functional's, and we haven't tested it against measurement.", "With spin–orbit coupling a gap in r²SCAN is usually too narrow, so it needn't be nearer the real one than the gap without."], "caution": "Some of these results are doubtful; see the notes after them.", "values": {"refractive_index_at_long_wavelengths": 2.01, "electronic_permittivity": 4.04, "refractive_index_at_589_nm": 2.09, "refractive_index_at_589_nm_by_polarisation": {"across c": 2.11, "along c": 2.05}, "birefringence_at_long_wavelengths": 0.038, "birefringence_at_589_nm": 0.058, "abbe_number": 17, "onset_of_direct_absorption_at_1_per_μm_eV": 4.02, "onset_above_band_gap_eV": 0.27, "onset_of_direct_absorption_at_10_per_μm_eV": 4.03, "direct_absorption_at_589_nm_per_μm": 0, "efficiency_of_an_ideal_solar_cell_0.5_μm_thick_by_direct_absorption_percent": 0.0}, "structure": {"cell": {"a": 6.173, "c": 7.126}, "sites": [["K", "1a", 0, 0, 0], ["K", "2d", "1/3", "2/3", 0.3713], ["Pb", "2d", "1/3", "2/3", 0.8478], ["Pa", "1b", 0, 0, 0.5], ["O", "6i", 0.1643, 0.8357, 0.6802]], "relaxed_in": "r²SCAN", "starting_structure": "a calculated one from the Alexandria database"}, "ground_state": {"method": "r²SCAN", "program": "dft", "energy_above_hull_meV_per_atom": 0, "magnetic_order": "none"}, "notes_on_the_results": {"notes": ["Every transition is moved up by 0.72 eV, which makes the least direct gap 4.02 eV, as in HSE06. The band gap in HSE06 is 3.75 eV, and without phonons nothing is absorbed between the two.", "The transition across r²SCAN's least direct gap, at a point near k = (0.22, 0.34, 0.42), is weak: its Kane energy 2|p|²/m is 0.45 eV, as a mean over polarisations (0.65 across c and 0.06 along c). The first transition at that point whose mean Kane energy is 1 eV or more lies 2.32 eV higher. But absorption is strong just above that gap, so the transition across the least direct gap doesn't describe the edge.", "Up to 11 eV, the mean ε₂, smoothed by 0.1 eV, has peaks of 3.9 at 4.6 eV, 5.4 at 6.6 eV and 2.7 at 9.7 eV.", "Spin–orbit coupling, which is left out, narrows the least direct gap by 0.20 eV, and may move the onsets by as much."]}, "run_times": {"this_property": ["HSE06 single point with band energies (12 atoms, 3×3×3 k-mesh, bands at 7 k-points): 33 s on 16 vCPUs (AMD EPYC).", "r²SCAN single point with independent-particle optics (12 atoms, 100 k-points, 110 bands, k·p interpolation between the k-points): 46 s on 4 vCPUs (Intel Xeon).", "r²SCAN single point with independent-particle optics (12 atoms, 100 k-points, 1 k-point for the optics, 34 empty bands): 18 s on 4 vCPUs (Intel Xeon).", "Together these used 13 vCPU-minutes."]}}